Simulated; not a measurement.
{"formula": "C3H5AgOS2", "space_group": "P2_1/c", "property": "spin–orbit splittings at the band edges", "method": {"name": "r²SCAN with spin–orbit coupling", "program": "dft", "known_error": "In our tests on 11 semiconductors with no atom heavier than tellurium, r²SCAN's split-off energies were typically 5% under the measured ones (in Carrier and Wei, arXiv:cond-mat/0403409), while its gaps are usually too narrow, and its spin splittings have had only one test against measurement (Sakano et al., arXiv:1205.3005)."}, "notes": ["The bands, and so the gap, were made self-consistent with spin–orbit coupling, with no atom moved.", "The crystal has an inversion, which with time reversal keeps every level twofold, so no band's spins are split.", "Coordinates of k are in the reciprocal axes of the conventional cell.", "The remaining notes are on the crystal's structure and ground state.", "r²SCAN+rVV10 puts Cu's and Ag's filled d levels too high, so such a compound's gap is typically 0.6 to 1.1 eV too narrow, and can close."], "values": {"r²SCAN_gap_without_the_coupling_eV": 2.01, "r²SCAN_gap_with_the_coupling_eV": 2.0, "valence_top_at": "near k = (0.5, 0, −0.37)", "conduction_bottom_at": "near k = (0.33, 0, −0.46)", "valence_spin_splitting_meV": 0, "valence_spin_splitting_coefficient_α_eV_Å": 0, "conduction_spin_splitting_meV": 0, "conduction_spin_splitting_coefficient_α_eV_Å": 0}, "structure": {"cell": {"a": 12.277, "b": 6.184, "c": 7.672, "beta": 104.67}, "sites": [["Ag", "4e", 0.0821, 0.1237, 0.4255], ["H", "4e", 0.3173, 0.5167, 0.6404], ["H", "4e", 0.393, 0.0119, 0.9732], ["H", "4e", 0.4043, 0.6109, 0.2109], ["H", "4e", 0.4924, 0.6633, 0.0654], ["H", "4e", 0.507, 0.6817, 0.763], ["C", "4e", 0.1963, 0.6508, 0.3005], ["C", "4e", 0.3594, 0.6051, 0.5525], ["C", "4e", 0.4463, 0.7621, 0.6541], ["O", "4e", 0.2753, 0.7376, 0.433], ["S", "4e", 0.0971, 0.6665, 0.6943], ["S", "4e", 0.2014, 0.1131, 0.7432]], "relaxed_in": "r²SCAN+rVV10", "starting_structure": "a measured one from the Crystallography Open Database"}, "ground_state": {"method": "r²SCAN+rVV10", "program": "dft", "energy_above_hull_meV_per_atom": 168, "magnetic_order": "none"}, "notes_on_the_results": {"notes": ["Without the coupling, neither edge is a threefold level that lies clear of the other bands, so no split-off energy is given.", "The remaining notes are on the crystal's structure and ground state.", "Its volume ends 5% smaller than in the measured structure from which it began. The calculation leaves out thermal and zero-point expansion."]}, "run_times": {"this_property": ["r²SCAN single point, 2 runs (48 atoms): 11 s (18 k-points) and 20 s (72 k-points) on 16 vCPUs (AMD EPYC).", "r²SCAN single point with band energies, 4 runs (48 atoms, 18 k-points): from 15 s (bands at 35 k-points) to 19 s (bands at 47 k-points) on 16 vCPUs (AMD EPYC), summing to 69 s.", "r²SCAN+SOC single point with band energies (48 atoms, 18 k-points, with a search for the band edges over many further k-points): 32 s on 16 vCPUs (AMD EPYC).", "Together these used 35 vCPU-minutes."]}}